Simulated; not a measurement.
{"formula": "Ca3Al2N4", "space_group": "C2/c", "property": "point defect", "of": {"defect": "interstitial H"}, "method": {"name": "r²SCAN supercell at one k-point, searched from several starting structures in PBEsol, corrected for its size, and set against HSE06's band edges", "program": "VASP 6.6.1, with our DFT code for the band edges and the permittivity, and pydefect 0.10.1 for the correction", "known_error": "Hydrogen's levels were 0.07 eV from measured ones on average in eight semiconductors, though in wide gaps it came out deep where a shallow state is also seen; formation energies were 0.5 eV off for Schottky and Frenkel pairs, nearly all in halides, and a like calculation of neutral oxygen vacancies was 0.8 eV off."}, "notes": ["Charges from +1 to −1 were calculated, in a supercell of 72 atoms whose images lie 9.9 Å apart. There, at one mean-value k-point, away from Γ, VASP relaxed twelve defect structures with PBEsol, and then, with r²SCAN, the best at each charge that the defect held. A relaxation stops, often at its first step in the second functional, once it is predicted to gain under 4 meV more in the first or 8 meV in the second, and that gain is counted. One that runs out of steps may have up to 50 meV left. The size correction (after Kumagai and Oba) uses a static permittivity of 15 to 20 by axis.", "Only its likeliest places were calculated, so a lower one may have been missed. Only the nearest neighbours are listed, so longer bonds may be left out. HSE06 often makes so wide a gap too narrow, by a few tenths of an eV or, in the widest, by over 2 eV, so levels may lie further from one edge or both than is given, and one just inside the true gap may be missed. The edges' error also passes into the formation energies of charged states, and of those with a shallow or localised carrier.", "The remaining notes are on the crystal's structure and ground state.", "The gap in r²SCAN is typically 20 to 30% too narrow, by our tests."], "caution": "Some of these results are doubtful; see the notes after them.", "structure": {"cell": {"a": 10.553, "b": 8.23, "c": 5.495, "beta": 92.14}, "sites": [["Ca", "4e", 0, 0.1014, 0.25], ["Ca", "8f", 0.1157, 0.362, 0.546], ["Al", "8f", 0.2047, 0.1187, 0.912], ["N", "8f", 0.1221, 0.319, 0.0194], ["N", "8f", 0.1632, 0.0734, 0.5817]], "relaxed_in": "r²SCAN", "starting_structure": "a measured one from the Crystallography Open Database"}, "values": {"host_band_gap_eV": 3.75, "stable_charges": [1, -1], "further_charges_may_be_stable": true, "transition_levels": [{"charges": "+1/-1", "above_valence_band_eV": 2.23, "below_conduction_band_eV": 1.52}], "formation_energy_with_fermi_level_at_valence_band_top_eV": {"+1": -0.81, "-1": 3.64}, "formation_energy_with_fermi_level_in_mid_gap_eV": 1.06, "growth_for_these_energies": {"favours_the_defect": "most", "chemical_potentials_from_elements_at_0_K_eV": {"H": -0.71}, "in_equilibrium_with": ["H₂ gas at 1000 K and 1 bar"]}}, "ground_state": {"method": "r²SCAN", "program": "our DFT code", "energy_above_hull_meV_per_atom": 0, "magnetic_order": "none"}, "notes_on_the_results": {"notes": ["Aligned by the mean electrostatic potential, HSE06's valence-band top lies 0.57 eV below r²SCAN's, and its conduction-band bottom 0.23 eV above r²SCAN's, whose gap is 2.95 eV with the supercell's settings. Unless it is said below, a deep level stays put while those edges move, so its depth changes by that edge's shift.", "The level (+1/−1) is where those two charges cross, but the charge 0 may be stable between them, since the search for a trapped electron found only one that has at most a quarter of its orbital on any one atom, and whose depth this method can't give. The charge of −1 may not be stable at all, since the state at a charge of 0 may lie lower.", "At a charge of +1, it has 1 N at 1.03 Å. At a charge of −1, it has 4 Ca at 2.04 to 2.13 Å and 2 N at 2.46 Å.", "These further numbers aren't settled. A state at a charge of 0 isn't counted, since a carrier might trap itself more deeply. If it is counted, then by r²SCAN's own states, at +1, 0 and −1, the metastable (+1/0) lies 0.44 eV below the conduction-band bottom. At a charge of 0 the search for a trapped electron found one that is bound by 0.15 eV, but only 19% of it lies on its leading atom. The distortion that traps the electron costs 0.93 eV, so that its light would peak at 2.66 eV.", "H₂ is taken as no richer than at 1000 K and 1 bar, and all else is at 0 K. With the Fermi level less than 0.81 eV above the valence-band top, or less than 0.11 eV below the conduction-band bottom, its energy is below zero, so it would form until it had pushed the Fermi level back.", "Another form of this crystal is 5 meV per atom lower, so this one may be unstable to a distortion that this supercell can't hold."]}, "run_times": {"this_property": ["Our DFT code, r²SCAN single point (18 atoms, 48 k-points): 7 s on 4 vCPUs (AMD EPYC).", "Our DFT code, HSE06 single point with band energies (18 atoms, 50 k-points, bands at 2 k-points): 86 s on 16 vCPUs (AMD EPYC).", "Our DFT code, r²SCAN single point with band energies (18 atoms, 90 k-points, bands at 4 k-points): 13 s on 4 vCPUs (AMD EPYC).", "Our DFT code, r²SCAN DFPT Γ-point phonons, permittivity and Born charges with their ground state (18 atoms, 72 k-points, further k-points of its own for the field's response): 33 s on 16 vCPUs (AMD EPYC).", "pydefect, finite-size charge corrections, 17 runs: 2 to 3 s each on 4 vCPUs, summing to 42 s.", "Its runs, timed or not, include those on the perfect crystal, and any on an element, but not those behind its hull of competing phases."]}}